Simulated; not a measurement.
{"formula": "C15H10N4", "space_group": "P-1", "property": "band gap under pressure", "method": {"name": "r²SCAN+rVV10, from cells of slightly less and more volume with the shape and atoms relaxed, at 0 K", "program": "dft", "known_error": "In our tests of r²SCAN on nine mostly stiff crystals without moments, the gap's dE/d ln V was on average 1.0 eV from the measured one and its dE/dP 7 meV per GPa, though a soft crystal's error per GPa can be many times that."}, "caution": "Some of these results are doubtful; see the notes after them.", "values": {"gap_slope_with_pressure_meV_per_GPa": null, "gap_slope_with_log_volume_eV": null, "least_direct_gap_slope_with_log_volume_eV": null, "hydrostatic_bulk_modulus_GPa": null}, "structure": {"cell": {"a": 6.847, "b": 6.924, "c": 13.984, "alpha": 81.61, "beta": 90.38, "gamma": 71.29}, "sites": [["C", "2i", -0.0217, 0.2743, 0.0976], ["C", "2i", 0.0562, 0.1993, 0.7611], ["C", "2i", 0.0568, 0.7366, 0.9871], ["C", "2i", 0.0284, 0.2814, 0.1917], ["C", "2i", 0.0821, 0.2118, 0.8568], ["C", "2i", 0.0872, 0.7523, 0.0828], ["C", "2i", 0.0013, 0.7853, 0.4391], ["C", "2i", 0.1292, 0.6914, 0.7405], ["C", "2i", 0.142, 0.7773, 0.2805], ["C", "2i", 0.2284, 0.2619, 0.2261], ["C", "2i", 0.269, 0.2758, 0.3231], ["C", "2i", 0.284, 0.7342, 0.1232], ["C", "2i", 0.3107, 0.7462, 0.2189], ["C", "2i", 0.3882, 0.2279, 0.1614], ["C", "2i", 0.3736, 0.7477, 0.4188], ["H", "2i", 0.129, 0.0715, 0.578], ["H", "2i", -0.0539, 0.6554, 0.4336], ["H", "2i", 0.1888, 0.1693, 0.7171], ["H", "2i", 0.058, 0.7712, 0.5133], ["H", "2i", 0.2339, 0.1911, 0.8881], ["H", "2i", 0.4128, 0.7089, 0.0767], ["H", "2i", 0.3615, 0.7603, 0.4951], ["H", "2i", 0.4633, 0.7267, 0.2485], ["H", "2i", 0.5231, 0.4061, 0.5885], ["H", "2i", 0.4403, 0.863, 0.3854], ["N", "2i", 0.1687, 0.7837, 0.3753], ["N", "2i", 0.2534, 0.6718, 0.6837], ["N", "2i", 0.297, 0.2867, 0.4038], ["N", "2i", 0.4876, 0.8019, 0.8956]], "relaxed_in": "r²SCAN+rVV10", "starting_structure": "a measured one from the Crystallography Open Database"}, "ground_state": {"method": "r²SCAN+rVV10", "program": "dft", "energy_above_hull_meV_per_atom": 367, "band_gap_eV": 0.99, "magnetic_order": "none"}, "notes_on_the_results": {"notes": ["Under pressure the cell's shape doesn't follow smoothly, so the numbers that follow may be far off, and don't count as results. With 2% less and more volume (steps of 0.02 in ln V), and the shape and atoms relaxed, the pressure changes by +0.17 and −0.16 GPa, which is a bulk modulus of 8.3 GPa. Each 1% of volume changes a by 0.48%, b by 0.39% and c by 0.07%, and the angles too. The r²SCAN+rVV10 gap changes by −12 meV when squeezed and by +12 meV when stretched, so dE/d ln V is 0.61 eV and dE/dP is −74.3 meV per GPa. The least direct gap changes by +20 meV when squeezed and by −18 meV when stretched, so its dE/d ln V is −0.95 eV and its dE/dP is 115.5 meV per GPa.", "The remaining notes are on the crystal's structure and ground state.", "The crystal's relaxation moved far from the starting structure.", "Its volume ends 7% smaller than in the measured structure from which it began. The calculation leaves out thermal and zero-point expansion.", "In our tests on crystals of molecules, so narrow a gap in r²SCAN+rVV10 was typically 25 to 40% narrower than HSE06's, which may itself be too narrow."]}, "run_times": {"this_property": ["r²SCAN+rVV10 relaxation in a fixed cell, 11 runs (58 atoms, 72 k-points): from 29 s (1 step) to 2.4 min (9 steps) on 16 vCPUs (Intel Xeon), summing to 18 min.", "r²SCAN+rVV10 single point with band energies, 3 runs (58 atoms, 40 k-points): from 28 s (bands at 40 k-points) to 33 s (bands at 63 k-points) on 16 vCPUs (Intel Xeon), summing to 90 s.", "Together these used 5.3 vCPU-hours."]}}